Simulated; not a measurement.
{"property": "segregation of a dopant, solute or vacancy to a planar fault", "host": "Ir", "host_structure": "fcc", "fault": "coherent twin boundary on (1 1 1)", "guest": "Pb on a site of Ir", "series": ["Guests on sites of Ir at the coherent twin boundary on (1 1 1) in fcc Ir"], "definition": "A segregation energy is that of the cell with the guest at a site, less that with it at the reference, 8.9 Å from the fault's middle. A negative one means that the fault binds the guest.", "method": "r²SCAN, with plane waves and PAW, in a fixed periodic cell of 192 sites, in which the faults lie 18 Å apart and the guest 9.4 Å from its images. The learned potential PET-MAD, which knows no charge, relaxed 15 starts, with the guest or its neighbours pushed off each site. r²SCAN relaxed every atom, from each ideal site, keeping each start's symmetry. The plane waves faded out smoothly about a cutoff of 570 eV, with Gaussian smearing of 0.2 eV, and energies are taken to zero width. It was relaxed on 4×4×1 k-points, and its energy is on 7×7×2. The DFT code's search for lower electronic states ran on each final structure, on the coarser mesh, and included magnetic ones. PBEsol and RPBE repeated the main sites as single points on r²SCAN's structures, at 330 and 330 eV. The structures were scaled by 0.996 for PBEsol and 1.011 for RPBE, which brings the pure host to that functional's own volume. There is no spin–orbit coupling, and no vibration or temperature. Neighbours are listed out to 3.32 Å, or to 1.22 times the nearest one's distance if that is more.", "known_errors": "No segregation energy has been checked directly. The changes that they imply in an intrinsic fault's energy missed their check against four measured alloys of Cu and Ag, with 5 to 10% of solute: all fell, as measured, but the median error was 75% (8 mJ/m²), and the three of Cu fell too far. Wider or longer cells, or denser k-meshes, moved the energies of ten substitutional solutes in nonmagnetic elemental metals by 0.005 eV (5%) on average, and at most by 0.02. Larger cells weren't tried in compounds. A search with three times the starts and no symmetry changed one of 13 cases drawn at random, none of them an interstitial, by over 0.01 eV. That was Ni in TiN, by 0.06, which can leave its site in several directions. A metal's expansion is an estimate, corrected by the finer mesh's stress and a guessed stiffness, and can differ by 0.05 Å from its relaxed structure's.", "segregation_energy_on_the_site_nearest_the_fault's_middle_eV": {"r2SCAN": -0.114, "PBEsol": -0.111, "RPBE": -0.107}, "agreement": "The methods agree on the sign. They span 0.007, or 6% of their mean size.", "sites": [{"height_ang": 0.0, "segregation_energy_eV": {"r2SCAN": -0.114, "PBEsol": -0.111, "RPBE": -0.107}, "r2SCAN": {"without_the_guest": {"stacking": "hexagonal", "neighbours_ang": "6 Ir at 2.719, 6 Ir at 2.727", "bader_charge_e": -0.02}, "neighbours_ang": "6 Ir at 2.784, 6 Ir at 2.795", "move_off_the_site_ang": 0.0, "bader_charge_e": 0.81, "segregation_on_the_coarser_mesh_eV": -0.094}}, {"height_ang": -2.23, "segregation_energy_eV": {"r2SCAN": -0.095, "PBEsol": -0.08, "RPBE": -0.079}, "r2SCAN": {"without_the_guest": {"stacking": "cubic", "neighbours_ang": "3 Ir at 2.710, 6 Ir at 2.719, 3 Ir at 2.727", "bader_charge_e": 0.01}, "neighbours_ang": "6 Ir at 2.776, 3 Ir at 2.798, 3 Ir at 2.804", "move_off_the_site_ang": 0.02, "bader_charge_e": 0.84, "segregation_on_the_coarser_mesh_eV": -0.093}}, {"height_ang": -4.44, "segregation_energy_eV": {"r2SCAN": 0.08}, "r2SCAN": {"without_the_guest": {"stacking": "cubic", "neighbours_ang": "3 Ir at 2.710, 9 Ir at 2.720", "bader_charge_e": 0.0}, "neighbours_ang": "6 Ir at 2.777, 6 Ir at 2.794", "move_off_the_site_ang": 0.01, "bader_charge_e": 0.82, "segregation_on_the_coarser_mesh_eV": 0.084}}, {"height_ang": -6.66, "segregation_energy_eV": {"r2SCAN": 0.01}, "r2SCAN": {"without_the_guest": {"stacking": "cubic", "neighbours_ang": "12 Ir at 2.720", "bader_charge_e": 0.0}, "neighbours_ang": "6 Ir at 2.778, 6 Ir at 2.799", "move_off_the_site_ang": 0.0, "bader_charge_e": 0.82, "segregation_on_the_coarser_mesh_eV": 0.022}}, {"height_ang": -8.88, "role": "the reference", "stands_at_eV": 0.0, "r2SCAN": {"without_the_guest": {"stacking": "cubic", "neighbours_ang": "12 Ir at 2.719", "bader_charge_e": 0.0}, "neighbours_ang": "6 Ir at 2.777, 6 Ir at 2.798", "move_off_the_site_ang": 0.0, "bader_charge_e": 0.82}}], "change_in_the_fault's_energy_for_each_percent_of_those_sites_mJ_per_m2": {"about": "It's an estimate for dilute guests spread at random, with no segregation. One part sums the energies on the 5 atomic planes of Ir nearest the fault, and is uncertain by about 1.3, from the reference alone. The other is from the fault's own stress, as each per cent changes the lattice by +0.175%, taken as alike along all axes.", "r2SCAN": -5.2, "its_parts": {"from_the_sites": -3.6, "from_the_lattice": -1.6}}, "relaxation_volume_at_the_reference_from_the_cell's_pressure_r2SCAN_ang3": 7.5, "clean_fault_r2SCAN": {"energy_mJ_per_m2": 203, "expansion_along_the_normal_ang": 0.0, "volume_for_each_site_ang3": 14.22}, "perfect_crystal_r2SCAN": {"space_group": "Fm-3m (225)", "unstrained_cell_to_which_the_indices_refer": {"a_ang": 3.845, "b_ang": 3.845, "c_ang": 3.845, "alpha": 90.0, "beta": 90.0, "gamma": 90.0}, "bulk_modulus_at_fixed_shape_and_sites_GPa": 377}, "structures_r2SCAN": {"about": "The atoms are those nearest the guest, in Å from it, with z along the fault's normal.", "cell_ang": [[8.157, -4.709, 0.0], [0.0, 9.419, 0.0], [0.0, 0.0, 35.528]], "at_a_height_of_0.0_ang": ["Pb 0.000 0.000 0.000", "Ir 1.386 2.415 0.000", "Ir 2.784 -0.007 0.000", "Ir -1.398 -2.407 0.000", "Ir 1.398 -2.407 0.000", "Ir -2.784 -0.007 0.000", "Ir -1.386 2.415 0.000", "Ir -1.391 0.803 -2.287", "Ir -1.391 0.803 2.287", "Ir 0.000 -1.607 -2.287", "Ir 0.000 -1.607 2.287", "Ir 1.391 0.803 -2.287", "Ir 1.391 0.803 2.287", "Ir -2.714 -1.567 -2.237", "Ir -2.714 -1.567 2.237", "Ir 2.714 -1.567 -2.237", "Ir 2.714 -1.567 2.237", "Ir 0.000 3.133 -2.237", "Ir 0.000 3.133 2.237", "Ir 4.072 2.351 0.000", "Ir 0.000 -4.702 0.000", "Ir -4.072 2.351 0.000", "Ir -1.361 -0.786 -4.456", "Ir -1.361 -0.786 4.456", "Ir 0.000 1.572 -4.456", "Ir 0.000 1.572 4.456", "Ir 1.361 -0.786 -4.456", "Ir 1.361 -0.786 4.456", "Ir -2.722 3.142 -2.247", "Ir -2.722 3.142 2.247"], "at_the_reference": ["Pb 0.000 0.000 0.000", "Ir 1.389 2.405 0.000", "Ir 2.777 0.000 0.000", "Ir -1.389 -2.405 0.000", "Ir 1.389 -2.405 0.000", "Ir -2.777 0.000 0.000", "Ir -1.389 2.405 0.000", "Ir 1.394 0.805 -2.288", "Ir -1.394 -0.805 2.288", "Ir 1.394 -0.805 2.288", "Ir 0.000 -1.609 -2.288", "Ir 0.000 1.609 2.288", "Ir -1.394 0.805 -2.288", "Ir 2.713 1.566 2.224", "Ir -2.713 -1.566 -2.224", "Ir 0.000 -3.132 2.224", "Ir 2.713 -1.566 -2.224", "Ir -2.713 1.566 2.224", "Ir 0.000 3.132 -2.224", "Ir 4.078 2.355 0.000", "Ir 0.000 4.709 0.000", "Ir 4.078 -2.355 0.000", "Ir 2.723 -3.143 2.232", "Ir 1.360 -3.930 -2.232", "Ir -1.360 3.930 2.232", "Ir -2.723 3.143 -2.232", "Ir 1.361 0.786 4.464", "Ir -1.361 -0.786 -4.464", "Ir 0.000 -1.572 4.464", "Ir 1.361 -0.786 -4.464"]}, "run_times": ["r²SCAN relaxation of the perfect crystal, in the DFT code (1 atoms): 14 s on 8 vCPUs (AMD EPYC).", "r²SCAN relaxation of a fault, with single points of it and of the perfect crystal, in the DFT code, in which at least one calculation stopped for want of memory (16 atoms): 831 s on 16 vCPUs (AMD EPYC).", "a search of a guest's sites and forms on the learned potential PET-MAD (192 atoms): 102 s on 16 vCPUs (AMD EPYC).", "r²SCAN runs of the wide cell without a guest, in the DFT code (192 atoms): 167 s on 16 vCPUs (Intel Xeon).", "r²SCAN runs of the wide cell without a guest, in the DFT code (192 atoms): 569 s on 32 vCPUs (AMD EPYC).", "r²SCAN relaxation and single point of a guest at one site, in the DFT code, 5 runs (192 atoms): 2,187 to 3,266 s each on 32 vCPUs (AMD EPYC).", "PBEsol search for the perfect crystal's volume, in the DFT code (1 atoms): 5 s on 8 vCPUs (AMD EPYC).", "PBEsol single points on r²SCAN's structures, in the DFT code, 3 runs (192 atoms): 971 to 2,465 s each on 16 vCPUs (AMD EPYC, Intel Xeon).", "RPBE search for the perfect crystal's volume, in the DFT code (1 atoms): 4 s on 8 vCPUs (AMD EPYC).", "RPBE single points on r²SCAN's structures, in the DFT code, 3 runs (192 atoms): 750 to 1,903 s each on 16 vCPUs (AMD EPYC, Intel Xeon)."]}